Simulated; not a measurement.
{"formula": "LiSbO2", "space_group": "P2_1/c", "property": "one free layer's structure and bands, and the energy to peel it off the crystal", "method": {"name": "r²SCAN+rVV10, with HSE06 for the gap that is marked so", "program": "dft", "known_error": "In our tests its exfoliation energies lay within the wide scatter of measurements for three crystals and 35% under the one measurement for a fourth, the gaps of 11 monolayers were on average a fifth narrower than tunnelling spectra give on a substrate (which itself narrows them), and the ionisation energies of three dichalcogenides were within 0.15 eV of the usual values on a substrate, so that with the narrow gaps their affinities came out 0.4 to 0.6 eV too large, while wide-gap BN's ionisation energy was 1.5 eV too small. Those tests were all without HSE06."}, "notes": ["Here k is in the reciprocal vectors of the layer's cell.", "The layer's other figures leave out spin–orbit coupling.", "The layer was relaxed with about 14 Å of vacuum between its images, keeping its symmetry, and wasn't tested for distortions or unstable vibrations. Its cell is converged to about 0.3% by its stress, with any steps made between relaxations in fixed cells.", "The space group and the ground state are the bulk crystal's, as are the sizes of the errors in the later notes, though their warnings about the method hold for the layer too.", "The remaining notes are on the crystal's structure and ground state.", "The gap in r²SCAN+rVV10 is typically 20 to 30% too narrow, by our tests."], "caution": "Some of these results are doubtful; see the notes after them.", "structure": {"free_layer": {"layer_group_in_its_standard_setting": "pb2_1a", "cell": {"a": 4.851, "b": 5.545, "gamma": 90.0}, "columns": ["element", "x", "y", "height_Å"], "atoms": [["Li", 0.2699, 0.5825, -0.65], ["Li", 0.7699, 0.9175, -0.65], ["Li", 0.2699, 0.0825, 0.65], ["Li", 0.7699, 0.4175, 0.65], ["Sb", 0.2472, 0.0347, -2.677], ["Sb", 0.7472, 0.4653, -2.677], ["Sb", 0.2472, 0.5347, 2.677], ["Sb", 0.7472, 0.9653, 2.677], ["O", 0.143, 0.3797, -2.325], ["O", 0.643, 0.1203, -2.325], ["O", 0.1685, 0.9161, -0.947], ["O", 0.6685, 0.5839, -0.947], ["O", 0.1685, 0.4161, 0.947], ["O", 0.6685, 0.0839, 0.947], ["O", 0.143, 0.8797, 2.325], ["O", 0.643, 0.6203, 2.325]], "relaxed_in": "r²SCAN+rVV10"}, "bulk_crystal": {"cell": {"a": 4.866, "b": 17.654, "c": 5.507, "beta": 90.03}, "sites": [["Li", "4e", 0.2293, 0.2131, 0.4325], ["Li", "4e", 0.2705, 0.7132, 0.4057], ["Sb", "4e", 0.2482, 0.5981, 0.9536], ["Sb", "4e", 0.252, 0.0983, -0.0199], ["O", "4e", 0.1423, 0.6181, 0.607], ["O", "4e", 0.1677, 0.6963, 0.0708], ["O", "4e", 0.3324, 0.1964, 0.0976], ["O", "4e", 0.3576, 0.118, 0.6336]], "relaxed_in": "r²SCAN+rVV10", "starting_structure": "a calculated one from the Materials Project"}}, "values": {"exfoliation_energy_meV_per_Å2": 17.4, "exfoliation_energy_meV_per_atom": 29, "layer_band_gap_eV": 3.62, "layer_gap_is_direct": false, "layer_least_direct_gap_eV": 3.9, "layer_valence_top_at": "Γ", "layer_conduction_bottom_at": "a point near k = (0.4, 0.5)", "layer_band_gap_hse06_eV": 4.33, "layer_band_gap_with_spin_orbit_eV": 3.61, "layer_ionisation_energy_eV": 5.72, "layer_electron_affinity_eV": 2.1, "layer_magnetic_order": "none", "layer_thickness_between_outermost_nuclei_Å": 5.35, "layer_strain_when_freed_percent": {"least": -0.3, "greatest": 0.7}, "layer_spacing_in_the_crystal_Å": 8.83, "shortest_contact_between_layers_Å": 3.92}, "ground_state": {"method": "r²SCAN+rVV10", "program": "dft", "energy_above_hull_meV_per_atom": 7, "magnetic_order": "none"}, "notes_on_the_results": {"notes": ["Where the edges lie is less sure than the gap, since other valleys may come close.", "In HSE06, by the DFT code, at the same positions and without spin–orbit coupling, the layer's gap is 4.33 eV, indirect by 0.28 eV. The crystal's gap in HSE06 is 4.17 eV.", "In the DFT code's r²SCAN+rVV10, the layer's gap is 3.61 eV with spin–orbit coupling and 3.62 eV without.", "The shortest contact between the crystal's layers is Sb–O, which may be partly a chemical bond, unlike those in the van der Waals crystals of our tests.", "The remaining notes are on the crystal's structure and ground state.", "Learned potentials relaxed some other structures of this formula and put them higher, and DFT didn't calculate them, so one may still be lower."]}, "run_times": {"this_property": ["r²SCAN+rVV10 single point, 5 runs (32 atoms, 40 k-points): 11 to 15 s each on 16 vCPUs (AMD EPYC), summing to 64 s.", "r²SCAN+rVV10 single point, 3 runs (16 atoms, cell with vacuum): from 12 s (12 k-points) to 20 s (20 k-points) on 4 vCPUs (AMD EPYC), summing to 49 s.", "r²SCAN+rVV10 relaxation in a fixed cell, 4 runs (16 atoms, 20 k-points, cell with vacuum): from 8 s (4 steps) to 11 s (5 steps) on 16 vCPUs (AMD EPYC), summing to 37 s.", "r²SCAN+rVV10 single point with band energies, 4 runs (16 atoms, cell with vacuum): from 13 s (20 k-points, bands at 43 k-points) to 17 s (16 k-points, bands at 43 k-points) on 16 vCPUs (AMD EPYC), summing to 56 s.", "HSE06 single point with band energies, 2 runs (12 k-points): 23 s (16 atoms, bands at 3 k-points, cell with vacuum) and 35 s (32 atoms, bands at 2 k-points) on 16 vCPUs (AMD EPYC).", "r²SCAN+rVV10+SOC single point with band energies (16 atoms, 12 k-points, bands at 16 k-points, cell with vacuum): 22 s on 16 vCPUs (AMD EPYC).", "Together these used 66 vCPU-minutes."]}}